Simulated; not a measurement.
{"formula": "Na3BiO3", "space_group": "I-43m", "property": "phonon spectrum", "method": {"name": "harmonic phonons by finite displacements in r²SCAN", "program": "The DFT code for the forces and phonopy 4.13 for the interpolation, with our own scripts for the force constants and sums", "known_error": "In our tests of r²SCAN on insulators without moments, the highest optical frequency at Γ, without any longitudinal shift, was typically 1.3% from the measured one (91 crystals) and the entropy at 298 K 1.2% (62), with nine in ten within about 6 and 4%, but one soft polar mode was 30% too low."}, "notes": ["The force constants are from frozen waves at 3 distinct wavevectors, on a superlattice that is at least 16 Å across.", "The LO–TO splitting is from Born charges and ε∞ found by perturbation theory with r²SCAN.", "The sums over the modes are given whether or not the crystal survives to each temperature, and leave out anharmonicity and thermal expansion.", "An instability between the calculated wavevectors could be missed, as could a weak one to a uniform strain.", "The Debye temperature is that of a Debye spectrum with the same mean frequency, and can lie far from the usual one, which rests on the sound waves.", "The dispersion's lines are in the reciprocal axes of the conventional cell, and run from Γ up to the wave that doubles the primitive cell. A point with * is interpolated, which is least sure for the lowest branches, and can make a real mode imaginary. At ζ = 0 the longitudinal modes have their shift for that direction.", "The vibrations are calculated without spin–orbit coupling, which can shift them with such heavy atoms.", "The remaining notes are on the crystal's structure and ground state.", "With spin–orbit coupling a gap in r²SCAN is usually too narrow, so it needn't be nearer the real one than the gap without."], "caution": "The crystal's structure or ground state is in some doubt; see the notes after the results.", "values": {"has_imaginary_modes": false, "highest_frequency_cm-1": 635, "optical_frequencies_at_gamma_cm-1": [65, 65, 65, 78, 78, 78, 82, 82, 90, 140, 140, 140, 141, 141, 141, 149, 156, 156, 156, 176, 176, 176, 179, 179, 179, 179, 179, 195, 195, 195, 197, 197, 197, 203, 203, 203, 205, 209, 227, 227, 227, 227, 227, 227, 235, 235, 240, 240, 247, 247, 247, 250, 250, 250, 256, 266, 266, 294, 294, 294, 312, 320, 320, 326, 326, 326, 331, 331, 331, 539, 539, 539, 567, 567, 567, 572, 572, 598, 598, 598, 630], "frequencies_at_zone_boundary_cm-1": {"N": [49, 55, 55, 56, 58, 64, 72, 75, 78, 79, 79, 85, 117, 122, 123, 143, 151, 152, 153, 161, 162, 168, 172, 174, 180, 180, 182, 184, 188, 193, 194, 195, 195, 197, 199, 202, 204, 206, 208, 211, 213, 220, 220, 226, 227, 228, 228, 234, 235, 237, 238, 239, 244, 248, 249, 250, 254, 257, 263, 263, 289, 304, 305, 310, 319, 319, 323, 324, 334, 340, 342, 344, 540, 540, 543, 550, 559, 581, 582, 587, 600, 605, 618, 633], "H": [54, 54, 54, 61, 61, 61, 66, 66, 66, 90, 90, 96, 117, 117, 117, 150, 150, 150, 164, 164, 169, 169, 169, 172, 172, 172, 188, 188, 189, 189, 189, 199, 199, 199, 202, 202, 202, 206, 210, 210, 210, 216, 216, 216, 233, 233, 234, 234, 234, 236, 251, 251, 251, 253, 253, 259, 259, 259, 261, 282, 293, 293, 293, 296, 296, 296, 312, 312, 349, 349, 349, 362, 536, 536, 536, 547, 547, 547, 599, 599, 599, 613, 613, 629]}, "dispersion_cm-1": {"(ζ, 0, 0)": {"ζ = 0": [0, 0, 0, 65, 65, 65, 78, 78, 78, 82, 82, 90, 140, 140, 141, 141, 141, 142, 149, 156, 156, 156, 176, 176, 177, 179, 179, 179, 179, 179, 195, 195, 195, 197, 197, 197, 203, 203, 205, 205, 209, 227, 227, 227, 227, 227, 235, 235, 237, 240, 240, 247, 247, 250, 250, 250, 255, 256, 266, 266, 294, 294, 312, 320, 320, 326, 326, 326, 326, 331, 331, 338, 539, 539, 567, 567, 567, 572, 572, 578, 598, 598, 625, 630], "ζ = 1/2*": [40, 40, 62, 63, 63, 65, 71, 72, 72, 77, 82, 90, 123, 123, 124, 144, 152, 152, 152, 162, 162, 165, 174, 176, 176, 178, 179, 183, 183, 191, 192, 192, 196, 199, 202, 203, 203, 204, 210, 210, 213, 219, 219, 220, 223, 236, 237, 237, 238, 242, 242, 242, 245, 248, 248, 253, 253, 257, 261, 272, 293, 293, 300, 310, 313, 317, 317, 320, 340, 342, 342, 351, 539, 539, 545, 557, 557, 562, 587, 599, 599, 599, 620, 631], "ζ = 1": [54, 54, 54, 61, 61, 61, 66, 66, 66, 90, 90, 96, 117, 117, 117, 150, 150, 150, 164, 164, 169, 169, 169, 172, 172, 172, 188, 188, 189, 189, 189, 199, 199, 199, 202, 202, 202, 206, 210, 210, 210, 216, 216, 216, 233, 233, 234, 234, 234, 236, 251, 251, 251, 253, 253, 259, 259, 259, 261, 282, 293, 293, 293, 296, 296, 296, 312, 312, 349, 349, 349, 362, 536, 536, 536, 547, 547, 547, 599, 599, 599, 613, 613, 629]}, "(ζ, ζ, 0)": {"ζ = 0": [0, 0, 0, 65, 65, 65, 78, 78, 78, 82, 82, 90, 140, 140, 141, 141, 141, 142, 149, 156, 156, 156, 176, 176, 177, 179, 179, 179, 179, 179, 195, 195, 195, 197, 197, 197, 203, 203, 205, 205, 209, 227, 227, 227, 227, 227, 235, 235, 237, 240, 240, 247, 247, 250, 250, 250, 255, 256, 266, 266, 294, 294, 312, 320, 320, 326, 326, 326, 326, 331, 331, 338, 539, 539, 567, 567, 567, 572, 572, 578, 598, 598, 625, 630], "ζ = 1/4*": [28, 30, 48, 62, 65, 67, 74, 76, 77, 78, 79, 88, 125, 128, 129, 142, 148, 151, 153, 159, 160, 165, 174, 175, 178, 179, 181, 181, 182, 184, 192, 193, 196, 196, 198, 201, 202, 205, 205, 209, 215, 218, 222, 225, 228, 231, 233, 234, 237, 240, 241, 245, 246, 248, 249, 250, 252, 258, 262, 264, 292, 299, 305, 315, 320, 322, 324, 325, 332, 336, 338, 340, 539, 540, 551, 557, 563, 578, 580, 584, 600, 600, 623, 632], "ζ = 1/2": [49, 55, 55, 56, 58, 64, 72, 75, 78, 79, 79, 85, 117, 122, 123, 143, 151, 152, 153, 161, 162, 168, 172, 174, 180, 180, 182, 184, 188, 193, 194, 195, 195, 197, 199, 202, 204, 206, 208, 211, 213, 220, 220, 226, 227, 228, 228, 234, 235, 237, 238, 239, 244, 248, 249, 250, 254, 257, 263, 263, 289, 304, 305, 310, 319, 319, 323, 324, 334, 340, 342, 344, 540, 540, 543, 550, 559, 581, 582, 587, 600, 605, 618, 633]}, "(ζ, ζ, ζ)": {"ζ = 0": [0, 0, 0, 65, 65, 65, 78, 78, 78, 82, 82, 90, 140, 140, 141, 141, 141, 142, 149, 156, 156, 156, 176, 176, 177, 179, 179, 179, 179, 179, 195, 195, 195, 197, 197, 197, 203, 203, 205, 205, 209, 227, 227, 227, 227, 227, 235, 235, 237, 240, 240, 247, 247, 250, 250, 250, 255, 256, 266, 266, 294, 294, 312, 320, 320, 326, 326, 326, 326, 331, 331, 338, 539, 539, 567, 567, 567, 572, 572, 578, 598, 598, 625, 630], "ζ = 1/2*": [52, 52, 52, 54, 54, 67, 67, 67, 84, 84, 84, 89, 114, 114, 114, 152, 154, 154, 157, 157, 157, 173, 173, 174, 174, 174, 189, 190, 190, 190, 197, 197, 197, 201, 201, 201, 204, 204, 204, 216, 216, 216, 219, 219, 231, 234, 234, 234, 235, 235, 235, 239, 239, 242, 242, 242, 243, 259, 259, 259, 312, 312, 312, 314, 314, 318, 318, 318, 339, 339, 339, 340, 538, 538, 552, 552, 552, 583, 583, 583, 608, 608, 608, 635], "ζ = 1": [54, 54, 54, 61, 61, 61, 66, 66, 66, 90, 90, 96, 117, 117, 117, 150, 150, 150, 164, 164, 169, 169, 169, 172, 172, 172, 188, 188, 189, 189, 189, 199, 199, 199, 202, 202, 202, 206, 210, 210, 210, 216, 216, 216, 233, 233, 234, 234, 234, 236, 251, 251, 251, 253, 253, 259, 259, 259, 261, 282, 293, 293, 293, 296, 296, 296, 312, 312, 349, 349, 349, 362, 536, 536, 536, 547, 547, 547, 599, 599, 599, 613, 613, 629]}}, "density_of_states": {"bin_width_cm-1": 40, "percent_of_modes": [1, 11, 4, 8, 18, 19, 12, 8, 6, 0, 0, 0, 0, 6, 5, 4]}, "mean_frequency_cm-1": 253, "mean_frequency_by_element_cm-1": {"Na": 201, "Bi": 113, "O": 353}, "debye_temperature_of_the_mean_frequency_K": 486, "widest_gap_cm-1": 174, "branch_groups": [{"branches": 12, "range_cm-1": [0, 96], "kinetic_energy_percent": {"Bi": 82, "O": 10}}, {"branches": 48, "range_cm-1": [114, 282], "kinetic_energy_percent": {"Na": 71, "O": 27}}, {"branches": 12, "range_cm-1": [289, 362], "kinetic_energy_percent": {"O": 90}}, {"branches": 12, "range_cm-1": [536, 635], "kinetic_energy_percent": {"O": 94}}], "zero_point_energy_meV_per_atom": 47.1, "vibrational_free_energy_meV_per_atom": {"50 K": 47, "100 K": 44, "200 K": 30, "298 K": 8, "600 K": -103, "1000 K": -307}, "vibrational_entropy_J_per_K_mol_atoms": {"50 K": 2.3, "100 K": 7.7, "200 K": 18.4, "298 K": 26.4, "600 K": 42.5, "1000 K": 54.9}, "isochoric_heat_capacity_J_per_K_mol_atoms": {"50 K": 4.5, "100 K": 11.6, "200 K": 18.8, "298 K": 21.5, "600 K": 24.0, "1000 K": 24.6}, "isochoric_specific_heat_at_298_K_J_per_g_K": 0.463, "mean_on_site_force_constant_N_per_m": {"Na": 58, "Bi": 342, "O": 143}, "rms_displacement_along_one_axis_at_298_K_Å": {"Na": 0.111, "Bi": 0.09, "O": 0.108}, "rms_displacement_along_one_axis_at_0_K_Å": {"Na": 0.063, "Bi": 0.033, "O": 0.064}}, "structure": {"cell": {"a": 9.606}, "sites": [["Na", "24g", 0.1229, 0.1229, 0.4021], ["Bi", "8c", 0.3575, 0.3575, 0.3575], ["O", "24g", 0.1289, 0.1289, 0.6436]], "relaxed_in": "r²SCAN", "starting_structure": "a calculated one from the Materials Project"}, "ground_state": {"method": "r²SCAN", "program": "dft", "energy_above_hull_meV_per_atom": 0, "magnetic_order": "none"}, "notes_on_the_results": {"notes": ["The optical frequencies at Γ are without the shift of the longitudinal modes, which takes none above the highest.", "The zone's boundary is listed only where a wave doubles the cell. The softest mode there has 71% of its kinetic energy on Bi, 17% on Na and 12% on O.", "The remaining notes are on the crystal's structure and ground state.", "Learned potentials relaxed some other structures of this formula and put them higher, and DFT didn't calculate them, so one may still be lower.", "Without spin–orbit coupling, a wide gap in r²SCAN of an oxide of Bi is typically within about 10% of the measured edge of absorption."]}, "run_times": {"this_property": ["r²SCAN single point (28 atoms, 32 k-points): 24 s on 4 vCPUs (AMD EPYC).", "r²SCAN single point, 41 runs: from 14 s (28 atoms, 32 k-points) to 56 s (56 atoms, 16 k-points) on 16 vCPUs (AMD EPYC), summing to 22 min.", "r²SCAN DFPT permittivity and Born charges with their ground state (28 atoms, 3×3×3 k-mesh, further k-points of its own for the field's response): 16 s on 16 vCPUs (AMD EPYC).", "phonopy, phonon spectrum and thermal properties from given force constants (28 atoms): 5 s on 4 vCPUs (AMD EPYC).", "phonopy, phonon density of states from given force constants (28 atoms): 3 s on 4 vCPUs (AMD EPYC).", "phonopy, phonon dispersion from given force constants (28 atoms): 3 s on 4 vCPUs (AMD EPYC).", "Together these used 5.9 vCPU-hours."]}}